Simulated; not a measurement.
{"formula": "BiRhCl6", "space_group": "C2", "property": "Bader charges", "method": {"name": "r²SCAN+rVV10, with Bader's analysis of the density", "program": "our DFT code", "known_error": "In our tests on over 100 crystals, our DFT code's and VASP's mean charges of an element differed by 0.01 e in the median, and by about 0.3 e at most, in perchlorates, where our DFT code's match a calculation with all the electrons."}, "notes": ["A Bader charge is not an oxidation state: in a salt it's usually smaller, and in an alloy it also counts how the atoms share the space.", "Our own script averages the atoms' charges, and gives any maximum of the density on a bond between two like atoms of a non-metal or metalloid to those atoms.", "The values leave out spin–orbit coupling.", "The remaining notes are on the crystal's structure and ground state.", "In our tests on compounds of Rh, Ir, Pd, Pt or Au with oxygen or a halogen, the gap in r²SCAN+rVV10 was typically 30 to 50% narrower than HSE06's, which may itself be too wide."], "structure": {"cell": {"a": 6.492, "b": 11.28, "c": 6.155, "beta": 110.61}, "sites": [["Bi", "2a", 0, 0, 0], ["Rh", "2a", 0, 0.332, 0], ["Cl", "4c", 0.2179, 0.3288, 0.7652], ["Cl", "4c", 0.2229, 0.4792, 0.2448], ["Cl", "4c", 0.2283, 0.1882, 0.2482]], "relaxed_in": "r²SCAN+rVV10", "starting_structure": "a calculated one from the Open Quantum Materials Database"}, "values": {"mean_charges_e": {"Bi": 1.75, "Rh": 1.01, "Cl": -0.46}, "mean_basin_volumes_Å3": {"Bi": 20.5, "Rh": 13.2, "Cl": 29.4}}, "ground_state": {"method": "r²SCAN+rVV10", "program": "our DFT code", "energy_above_hull_meV_per_atom": 40, "magnetic_order": "none"}, "run_times": {"this_property": ["Our DFT code, r²SCAN+rVV10 single point with Bader charges (8 atoms, 192 k-points): 47 s on 4 vCPUs (Intel Xeon)."]}}